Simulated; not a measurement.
{"material": "V₂B₃ on O-terminated diamond(110)", "family": "contacts to diamond", "design": {"semiconductor": "diamond", "face": "(110)", "contact": "V2B3", "termination": "O"}, "name": "V₂B₃ on O-terminated diamond(110)", "semiconductor": "diamond", "semiconductor_face": "(110)", "contact": "V2B3", "contact_structure": "relaxed from COD 1510956", "contact_space_group": "Cmcm", "spin": "none, so any magnetic order is left out", "terminating_element": "O", "segregated_element": null, "method": "Periodic cells of alternating semiconductor and contact, each with two interfaces and its own orientation of the contact, which takes the strain. The learned potential PET-MAD chose each cell's endings and arrangement. Our DFT code then relaxed all but the semiconductor's middle in r²SCAN (PAW, 480 eV). A barrier joins r²SCAN's Fermi level to the bulk's HSE06 band edges through the electrostatic potential in that middle, with spin–orbit coupling in the valence edge. It and the interface energy are means of the cell's two interfaces. The interface energy is against the bulk semiconductor and the strained contact, whose strain energy is the learned potential's, at the chemical potentials given, which are in the middle of any range that is left free, and against the pure element for any added atoms. That with no reservoir has each cell at the potentials that favour it least, of those that the two crystals allow. A relaxation has settled once its forces are under 0.12 eV/Å and the next step promises under 0.03 eV, or once they are under 0.35 eV/Å and two steps have gained under 0.03 eV.", "check_against_measurements": {"summary": "This method failed its comparison with measurements on such contacts. Against published hole barriers of 38 contacts on bare or terminated diamond, it was 0.62 eV off (root mean square), and 0.31 eV too high on average. The difference between two contacts or terminations was 0.66 eV off, which ties with the 0.67 eV of predicting none. Compounds and interface energies are unchecked. That comparison came before terminated faces were made to keep their order, and a rerun of most of those cases was no better. The calculated gap is 5.30 eV, against a measured 5.47 (as quoted by Baumann and Nemanich, Journal of Applied Physics 83, 2072, 1998). So these values are this method's, and aren't known to be a real contact's.", "properties": {}}, "notes": ["the interface energy includes the added atoms' binding, against their own gas or crystal, so it can be negative", "every interface is clean and at 0 K; the search lets the outer 3 to 4 Å of each crystal mix, which for a reactive metal can take up most or all of the contact, as that may be only 11 Å thick", "the search is short and can miss the lowest arrangement, and the barriers have no image lowering or band bending", "the k-mesh is shifted to leave out the zone's centre, so states at a band's very edge aren't sampled; a negative barrier means that the Fermi level lies in the band, and its size is rough", "VASP supplied the band edges' small steps from the k-mesh to the true extrema, and the spin–orbit shift", "each face has one terminating atom for each of its outer atoms, and the search favoured arrangements that keep that layer on it under the contact"], "electron_barrier_eV": 3.34, "hole_barrier_eV": 1.96, "hse06_band_gap_eV": 5.3, "interface_energy_J_per_m2": -0.69, "interface_energy_with_no_reservoir_J_per_m2": 0.26, "values_are": "means over the cells", "cells_without_a_result": 0, "barrier_standard_error_eV": 0.37, "barrier_standard_error_is": "from the 0.52 eV by which such a contact's cells usually scatter", "chemical_potentials_against_the_elements_eV": {"C": 0.0, "V": -1.06, "B": -0.71}, "cells": [{"contact_face": "(010)", "contact_strains_percent": [3.9, -3.9], "area_angstrom2": 44.8, "formula": "C130B50O20V40", "electron_barrier_eV": 3.55, "hole_barrier_eV": 1.75, "interface_energy_J_per_m2": -0.91, "k_mesh": [6, 4, 1], "largest_force_eV_per_angstrom": 0.285, "relaxation_settled": true, "thickest_mixed_layer_angstrom": 0.0, "contact_atoms": 90, "contact_atoms_over_3.6_angstrom_from_the_semiconductors": 80, "structure_from_the_learned_potential": {"lattice_angstrom": [[2.518, 3.561, 0.0], [-7.553, 7.121, 0.0], [-4.013, 2.904, 36.115]], "species": ["V", "V", "V", "V", "V", "B", "B", "B", "B", "B", "B", "B", "B", "B", "B", "V", "V", "V", "V", "V", "O", "O", "O", "O", "O", "O", "O", "O", "O", "O", "C", "C", "C", "C", "C", "C", "C", "C", "C", "C", "C", "C", "C", "C", "C", "C", "C", "C", "C", "C", "C", "C", "C", "C", "C", "C", "C", "C", "C", "C", "C", "C", "C", "C", "C", "C", "C", "C", "C", "C", "C", "C", "C", "C", "C", "C", "C", "C", "C", "C", "C", "C", "C", "C", "C", "C", "C", "C", "C", "C", "C", "C", "C", "C", "C", "C", "C", "C", "C", "C", "C", "C", "C", "C", "C", "C", "C", "C", "C", "C", "C", "C", "C", "C", "C", "C", "C", "C", "C", "C", "C", "C", "C", "C", "C", "C", "C", "C", "C", "C", "C", "C", "C", "C", "C", "C", "C", "C", "C", "C", "C", "C", "C", "C", "C", "C", "C", "C", "C", "C", "C", "C", "C", "C", "C", "C", "C", "C", "C", "C", "O", "O", "O", "O", "O", "O", "O", "O", "O", "O", "V", "V", "V", "V", "V", "B", "B", "B", "B", "B", "B", "B", "B", "B", "B", "V", "V", "V", "V", "V", "V", "V", "V", "V", "V", "B", "B", "B", "B", "B", "B", "B", "B", "B", "B", "V", "V", "V", "V", "V", "B", "B", "B", "B", "B", "B", "B", "B", "B", "B", "V", "V", "V", "V", "V", "B", "B", "B", "B", "B", "B", "B", "B", "B", "B", "V", "V", "V", "V", "V"], "cartesian_positions_angstrom": [[-4.775, 7.309, -12.053], [-5.311, 10.175, -12.052], [-4.286, 4.453, -12.013], [-0.77, 2.335, -12.02], [-1.269, 5.177, -11.962], [-6.543, 8.397, -11.424], [-3.542, 9.091, -11.419], [-2.522, 3.396, -11.354], [-3.024, 6.248, -11.248], [0.482, 4.103, -11.276], [-6.285, 6.97, -10.565], [-2.773, 4.796, -10.462], [0.247, 5.545, -10.476], [-3.305, 7.691, -10.465], [0.737, 2.676, -10.462], [-0.272, 0.901, -9.576], [-4.776, 5.867, -9.526], [-5.072, 8.815, -9.569], [-1.386, 6.8, -9.329], [-1.154, 3.456, -9.295], [-1.255, 5.148, -8.36], [-3.657, 8.669, -8.336], [-3.765, 5.019, -8.291], [-1.287, 1.658, -8.29], [-5.189, 10.282, -8.23], [-6.425, 8.489, -8.242], [-4.926, 6.935, -8.02], [-2.52, 3.403, -7.946], [-2.566, 6.912, -7.942], [0.03, 3.456, -7.887], [-3.772, 8.99, -6.966], [-5.078, 9.791, -6.944], [-1.265, 5.374, -6.922], [-3.791, 5.358, -6.892], [-5.023, 6.252, -6.858], [-1.266, 1.861, -6.887], [1.217, 1.804, -6.913], [-2.526, 6.2, -6.825], [-2.534, 2.663, -6.811], [-0.009, 2.688, -6.801], [-3.78, 8.01, -5.7], [2.503, 3.576, -5.698], [-1.264, 4.429, -5.675], [1.248, 4.438, -5.683], [-6.302, 7.996, -5.69], [-5.034, 7.137, -5.653], [-3.796, 4.423, -5.673], [-2.532, 7.115, -5.63], [-2.531, 3.567, -5.624], [-0.008, 3.565, -5.602], [-3.785, 8.914, -4.425], [-5.046, 9.793, -4.427], [1.254, 1.778, -4.413], [-1.265, 5.35, -4.406], [-5.04, 6.237, -4.402], [-3.787, 5.344, -4.408], [-1.262, 1.786, -4.406], [-2.53, 6.231, -4.389], [-2.522, 2.675, -4.391], [-0.002, 2.669, -4.377], [-5.036, 7.121, -3.147], [-3.777, 8.011, -3.147], [-2.518, 3.561, -3.147], [-1.259, 4.451, -3.147], [-2.518, 7.121, -3.147], [-3.777, 4.451, -3.147], [-5.036, 10.682, -3.147], [-6.294, 8.011, -3.147], [0.0, 3.561, -3.147], [1.259, 4.451, -3.147], [-3.777, 8.902, -1.888], [-5.036, 6.231, -1.888], [-1.259, 5.341, -1.888], [-2.518, 2.67, -1.888], [-3.777, 5.341, -1.888], [-2.518, 6.231, -1.888], [1.259, 1.78, -1.888], [-5.036, 9.792, -1.888], [-1.259, 1.78, -1.888], [0.0, 2.67, -1.888], [-5.036, 7.121, -0.629], [-3.777, 8.011, -0.629], [-2.518, 3.561, -0.629], [-1.259, 4.451, -0.629], [-2.518, 7.121, -0.629], [-3.777, 4.451, -0.629], [-7.553, 7.121, -0.629], [-6.294, 8.011, -0.629], [0.0, 3.561, -0.629], [1.259, 4.451, -0.629], [-3.777, 8.902, 0.629], [-5.036, 6.231, 0.629], [-1.259, 5.341, 0.629], [-2.518, 2.67, 0.629], [-3.777, 5.341, 0.629], [-2.518, 6.231, 0.629], [1.259, 1.78, 0.629], [-5.036, 9.792, 0.629], [-1.259, 1.78, 0.629], [0.0, 2.67, 0.629], [-5.036, 7.121, 1.888], [-3.777, 8.011, 1.888], [-2.518, 3.561, 1.888], [-1.259, 4.451, 1.888], [-2.518, 7.121, 1.888], [-3.777, 4.451, 1.888], [-5.036, 10.682, 1.888], [-6.294, 8.011, 1.888], [0.0, 3.561, 1.888], [1.259, 4.451, 1.888], [-3.777, 8.902, 3.147], [-5.036, 6.231, 3.147], [-1.259, 5.341, 3.147], [-2.518, 2.67, 3.147], [-3.777, 5.341, 3.147], [-2.518, 6.231, 3.147], [-6.294, 8.902, 3.147], [-5.036, 9.792, 3.147], [-1.259, 1.78, 3.147], [0.0, 2.67, 3.147], [-0.004, 0.008, 4.394], [-0.002, 3.554, 4.408], [-2.516, 7.126, 4.396], [-3.771, 4.447, 4.398], [-6.288, 8.006, 4.4], [-3.776, 8.014, 4.408], [-1.254, 4.452, 4.411], [-5.029, 7.12, 4.406], [-2.512, 3.561, 4.409], [1.249, 4.452, 4.408], [-5.034, 9.804, 5.631], [-2.52, 6.232, 5.649], [-3.772, 5.339, 5.644], [0.003, 2.671, 5.66], [-1.271, 5.33, 5.672], [1.264, 1.79, 5.657], [-3.773, 8.914, 5.663], [-5.032, 6.233, 5.662], [-1.257, 1.781, 5.684], [-2.523, 2.652, 5.678], [0.02, 0.019, 6.859], [-2.516, 7.122, 6.904], [0.01, 3.575, 6.898], [-3.784, 4.431, 6.898], [-1.279, 4.401, 6.927], [-5.038, 7.15, 6.916], [-3.768, 7.994, 6.927], [-6.282, 8.014, 6.928], [-2.542, 3.53, 6.956], [1.28, 4.446, 6.959], [-4.992, 9.806, 8.041], [-2.525, 6.188, 8.088], [-3.809, 5.377, 8.079], [0.034, 2.696, 8.104], [-1.307, 5.289, 8.131], [-5.038, 6.25, 8.12], [-3.762, 8.934, 8.151], [1.298, 1.868, 8.154], [-2.568, 2.574, 8.237], [-1.215, 1.841, 8.26], [-7.416, 7.019, 9.118], [0.111, 3.45, 9.243], [-3.82, 4.839, 9.309], [-2.569, 6.726, 9.322], [-1.55, 4.747, 9.388], [-5.015, 6.752, 9.406], [-3.773, 8.549, 9.506], [-2.742, 2.999, 9.55], [-6.211, 8.777, 9.56], [-1.059, 1.59, 9.667], [1.527, 3.447, 10.543], [-1.23, 3.214, 10.703], [-4.813, 5.336, 10.728], [-1.674, 6.0, 10.753], [-5.12, 8.031, 10.814], [-6.577, 6.293, 11.7], [-3.018, 4.2, 11.721], [-0.011, 4.854, 11.727], [-3.464, 7.011, 11.743], [0.474, 2.032, 11.77], [-6.823, 7.706, 12.55], [-2.759, 2.748, 12.578], [-3.751, 8.443, 12.616], [-3.253, 5.6, 12.619], [0.253, 3.458, 12.627], [-1.012, 1.654, 13.25], [-5.541, 9.498, 13.266], [-5.033, 6.666, 13.276], [-1.993, 7.384, 13.29], [-1.508, 4.518, 13.289], [-3.771, 8.441, 14.948], [-6.796, 7.723, 14.937], [0.253, 3.45, 14.944], [-2.766, 2.741, 14.939], [-3.263, 5.596, 14.952], [-5.032, 6.659, 15.585], [-5.537, 9.504, 15.583], [-1.004, 1.67, 15.577], [-1.505, 4.521, 15.589], [-2.007, 7.373, 15.59], [-5.285, 8.082, 16.526], [1.767, 3.808, 16.523], [-1.255, 3.094, 16.525], [-1.754, 5.948, 16.528], [-4.779, 5.237, 16.529], [-3.52, 7.017, 17.399], [-6.542, 6.303, 17.398], [0.508, 2.028, 17.397], [0.005, 4.876, 17.396], [-3.016, 4.167, 17.397], [-5.283, 8.083, 18.247], [1.768, 3.809, 18.245], [-1.253, 3.097, 18.244], [-1.756, 5.948, 18.246], [-4.779, 5.237, 18.248], [-5.031, 6.66, 19.122], [-5.534, 9.506, 19.122], [-1.0, 1.673, 19.118], [-1.504, 4.522, 19.114], [-2.01, 7.372, 19.118], [-6.793, 7.725, 19.969], [0.259, 3.452, 19.967], [-2.764, 2.742, 19.963], [-3.27, 5.593, 19.966], [-3.773, 8.44, 19.969], [-5.032, 6.661, 20.846], [-5.534, 9.503, 20.846], [-0.994, 1.671, 20.837], [-1.504, 4.522, 20.83], [-2.016, 7.372, 20.836], [-5.284, 8.082, 21.798], [1.77, 3.808, 21.783], [-1.25, 3.097, 21.769], [-1.76, 5.947, 21.768], [-4.783, 5.234, 21.78], [-6.542, 6.301, 22.432], [0.508, 2.024, 22.436], [0.008, 4.878, 22.403], [-3.017, 4.168, 22.4], [-3.522, 7.017, 22.429]]}, "structure_relaxed_in_r2scan": {"lattice_angstrom": [[2.518, 3.561, 0.0], [-7.553, 7.121, 0.0], [-4.02, 2.916, 36.158]], "species": ["V", "V", "V", "V", "V", "B", "B", "B", "B", "B", "B", "B", "B", "B", "B", "V", "V", "V", "V", "V", "O", "O", "O", "O", "O", "O", "O", "O", "O", "O", "C", "C", "C", "C", "C", "C", "C", "C", "C", "C", "C", "C", "C", "C", "C", "C", "C", "C", "C", "C", "C", "C", "C", "C", "C", "C", "C", "C", "C", "C", "C", "C", "C", "C", "C", "C", "C", "C", "C", "C", "C", "C", "C", "C", "C", "C", "C", "C", "C", "C", "C", "C", "C", "C", "C", "C", "C", "C", "C", "C", "C", "C", "C", "C", "C", "C", "C", "C", "C", "C", "C", "C", "C", "C", "C", "C", "C", "C", "C", "C", "C", "C", "C", "C", "C", "C", "C", "C", "C", "C", "C", "C", "C", "C", "C", "C", "C", "C", "C", "C", "C", "C", "C", "C", "C", "C", "C", "C", "C", "C", "C", "C", "C", "C", "C", "C", "C", "C", "C", "C", "C", "C", "C", "C", "C", "C", "C", "C", "C", "C", "O", "O", "O", "O", "O", "O", "O", "O", "O", "O", "V", "V", "V", "V", "V", "B", "B", "B", "B", "B", "B", "B", "B", "B", "B", "V", "V", "V", "V", "V", "V", "V", "V", "V", "V", "B", "B", "B", "B", "B", "B", "B", "B", "B", "B", "V", "V", "V", "V", "V", "B", "B", "B", "B", "B", "B", "B", "B", "B", "B", "V", "V", "V", "V", "V", "B", "B", "B", "B", "B", "B", "B", "B", "B", "B", "V", "V", "V", "V", "V"], "cartesian_positions_angstrom": [[-4.756, 7.302, -12.058], [-5.295, 10.184, -12.048], [-4.263, 4.461, -12.019], [-0.759, 2.34, -12.021], [-1.253, 5.183, -11.979], [-6.534, 8.404, -11.424], [-3.516, 9.093, -11.424], [-2.509, 3.4, -11.405], [-3.01, 6.241, -11.275], [0.493, 4.116, -11.294], [-6.257, 6.977, -10.569], [-2.756, 4.788, -10.479], [0.253, 5.561, -10.491], [-3.285, 7.687, -10.483], [0.742, 2.688, -10.474], [-0.231, 0.908, -9.565], [-4.767, 5.871, -9.535], [-5.062, 8.832, -9.592], [-1.359, 6.81, -9.326], [-1.15, 3.441, -9.301], [-1.238, 5.149, -8.366], [-3.658, 8.669, -8.336], [-3.734, 5.044, -8.3], [-1.279, 1.639, -8.285], [-5.203, 10.273, -8.232], [-6.403, 8.462, -8.218], [-4.909, 6.928, -8.019], [-2.503, 3.41, -7.941], [-2.516, 6.928, -7.931], [0.013, 3.457, -7.873], [-3.759, 8.982, -6.969], [-5.062, 9.792, -6.944], [-1.243, 5.366, -6.918], [-3.777, 5.356, -6.897], [-5.009, 6.249, -6.861], [-1.256, 1.846, -6.887], [1.23, 1.798, -6.911], [-2.504, 6.201, -6.826], [-2.519, 2.666, -6.811], [-0.005, 2.68, -6.798], [-3.772, 8.008, -5.708], [2.512, 3.57, -5.695], [-1.257, 4.422, -5.682], [1.262, 4.436, -5.68], [-6.299, 7.998, -5.687], [-5.03, 7.144, -5.659], [-3.782, 4.429, -5.676], [-2.518, 7.121, -5.632], [-2.524, 3.566, -5.618], [0.005, 3.568, -5.607], [-3.771, 8.91, -4.431], [-5.036, 9.788, -4.424], [1.257, 1.779, -4.413], [-1.263, 5.342, -4.414], [-5.031, 6.242, -4.409], [-3.78, 5.344, -4.409], [-1.257, 1.786, -4.407], [-2.522, 6.234, -4.392], [-2.522, 2.669, -4.388], [0.003, 2.673, -4.383], [-5.036, 7.121, -3.147], [-3.777, 8.011, -3.147], [-2.518, 3.561, -3.147], [-1.259, 4.451, -3.147], [-2.518, 7.121, -3.147], [-3.777, 4.451, -3.147], [-5.036, 10.682, -3.147], [-6.294, 8.011, -3.147], [0.0, 3.561, -3.147], [1.259, 4.451, -3.147], [-3.777, 8.902, -1.888], [-5.036, 6.231, -1.888], [-1.259, 5.341, -1.888], [-2.518, 2.67, -1.888], [-3.777, 5.341, -1.888], [-2.518, 6.231, -1.888], [1.259, 1.78, -1.888], [-5.036, 9.792, -1.888], [-1.259, 1.78, -1.888], [0.0, 2.67, -1.888], [-5.036, 7.121, -0.629], [-3.777, 8.011, -0.629], [-2.518, 3.561, -0.629], [-1.259, 4.451, -0.629], [-2.518, 7.121, -0.629], [-3.777, 4.451, -0.629], [-7.553, 7.121, -0.629], [-6.294, 8.011, -0.629], [0.0, 3.561, -0.629], [1.259, 4.451, -0.629], [-3.777, 8.902, 0.629], [-5.036, 6.231, 0.629], [-1.259, 5.341, 0.629], [-2.518, 2.67, 0.629], [-3.777, 5.341, 0.629], [-2.518, 6.231, 0.629], [1.259, 1.78, 0.629], [-5.036, 9.792, 0.629], [-1.259, 1.78, 0.629], [0.0, 2.67, 0.629], [-5.036, 7.121, 1.888], [-3.777, 8.011, 1.888], [-2.518, 3.561, 1.888], [-1.259, 4.451, 1.888], [-2.518, 7.121, 1.888], [-3.777, 4.451, 1.888], [-5.036, 10.682, 1.888], [-6.294, 8.011, 1.888], [0.0, 3.561, 1.888], [1.259, 4.451, 1.888], [-3.777, 8.902, 3.147], [-5.036, 6.231, 3.147], [-1.259, 5.341, 3.147], [-2.518, 2.67, 3.147], [-3.777, 5.341, 3.147], [-2.518, 6.231, 3.147], [-6.294, 8.902, 3.147], [-5.036, 9.792, 3.147], [-1.259, 1.78, 3.147], [0.0, 2.67, 3.147], [0.003, 0.006, 4.39], [-0.005, 3.564, 4.401], [-2.517, 7.12, 4.402], [-3.774, 4.446, 4.403], [-6.291, 8.017, 4.408], [-3.774, 8.014, 4.409], [-1.266, 4.448, 4.411], [-5.034, 7.125, 4.405], [-2.518, 3.55, 4.419], [1.257, 4.452, 4.413], [-5.027, 9.807, 5.633], [-2.525, 6.222, 5.653], [-3.78, 5.33, 5.662], [0.0, 2.678, 5.654], [-1.271, 5.329, 5.674], [1.264, 1.801, 5.664], [-3.772, 8.906, 5.668], [-5.034, 6.234, 5.664], [-1.259, 1.786, 5.69], [-2.528, 2.653, 5.692], [0.015, 0.018, 6.865], [-2.522, 7.123, 6.898], [0.004, 3.571, 6.897], [-3.791, 4.426, 6.916], [-1.274, 4.408, 6.933], [-5.037, 7.147, 6.923], [-3.772, 7.997, 6.935], [-6.283, 8.014, 6.928], [-2.534, 3.545, 6.959], [1.271, 4.441, 6.962], [-5.008, 9.8, 8.043], [-2.53, 6.209, 8.096], [-3.811, 5.37, 8.103], [0.021, 2.684, 8.105], [-1.3, 5.304, 8.142], [-5.05, 6.25, 8.13], [-3.778, 8.929, 8.152], [1.289, 1.854, 8.156], [-2.555, 2.596, 8.219], [-1.224, 1.821, 8.245], [-7.446, 7.018, 9.11], [0.083, 3.432, 9.243], [-3.813, 4.877, 9.336], [-2.576, 6.746, 9.32], [-1.492, 4.818, 9.426], [-5.06, 6.75, 9.412], [-3.785, 8.534, 9.483], [-2.701, 3.06, 9.506], [-6.222, 8.767, 9.561], [-1.089, 1.568, 9.664], [1.506, 3.423, 10.544], [-1.237, 3.197, 10.716], [-4.823, 5.351, 10.749], [-1.64, 6.084, 10.755], [-5.095, 8.028, 10.808], [-6.576, 6.312, 11.717], [-2.999, 4.217, 11.741], [0.009, 4.869, 11.732], [-3.434, 7.04, 11.754], [0.467, 2.044, 11.784], [-6.82, 7.722, 12.57], [-2.744, 2.766, 12.594], [-3.75, 8.465, 12.627], [-3.237, 5.625, 12.624], [0.265, 3.474, 12.654], [-1.002, 1.671, 13.262], [-5.54, 9.513, 13.271], [-5.022, 6.688, 13.286], [-1.98, 7.403, 13.299], [-1.491, 4.545, 13.274], [-3.759, 8.457, 14.969], [-6.784, 7.737, 14.956], [0.268, 3.468, 14.966], [-2.753, 2.764, 14.958], [-3.25, 5.616, 14.966], [-5.019, 6.676, 15.599], [-5.525, 9.522, 15.598], [-0.993, 1.689, 15.594], [-1.492, 4.541, 15.601], [-1.994, 7.392, 15.604], [-5.273, 8.099, 16.55], [1.778, 3.826, 16.546], [-1.244, 3.114, 16.548], [-1.742, 5.966, 16.55], [-4.765, 5.255, 16.55], [-3.505, 7.035, 17.403], [-6.531, 6.32, 17.409], [0.52, 2.048, 17.403], [0.02, 4.893, 17.405], [-3.009, 4.181, 17.402], [-5.271, 8.099, 18.268], [1.78, 3.827, 18.267], [-1.241, 3.115, 18.265], [-1.747, 5.965, 18.267], [-4.768, 5.254, 18.27], [-5.018, 6.677, 19.145], [-5.522, 9.523, 19.144], [-0.991, 1.691, 19.14], [-1.495, 4.54, 19.138], [-1.998, 7.389, 19.142], [-6.782, 7.744, 20.008], [0.27, 3.471, 20.001], [-2.753, 2.762, 20.002], [-3.257, 5.608, 20.008], [-3.761, 8.457, 20.008], [-5.021, 6.678, 20.866], [-5.524, 9.522, 20.866], [-0.985, 1.69, 20.858], [-1.492, 4.542, 20.855], [-2.004, 7.389, 20.86], [-5.273, 8.099, 21.825], [1.781, 3.827, 21.81], [-1.239, 3.117, 21.8], [-1.746, 5.966, 21.803], [-4.77, 5.252, 21.811], [-6.531, 6.318, 22.448], [0.521, 2.048, 22.463], [0.023, 4.899, 22.431], [-3.007, 4.186, 22.433], [-3.512, 7.03, 22.457]]}}, {"contact_face": "(010)", "contact_strains_percent": [2.0, -2.1], "area_angstrom2": 53.8, "formula": "C156B75O24V54", "electron_barrier_eV": 3.13, "hole_barrier_eV": 2.17, "interface_energy_J_per_m2": -0.47, "rough_electron_barriers_at_the_semiconductors_upper_and_lower_faces_from_the_field_in_its_middle_eV": [3.48, 2.78], "k_mesh": [4, 4, 1], "largest_force_eV_per_angstrom": 0.148, "relaxation_settled": true, "thickest_mixed_layer_angstrom": 0.0, "contact_atoms": 129, "contact_atoms_over_3.6_angstrom_from_the_semiconductors": 114, "structure_from_the_learned_potential": {"lattice_angstrom": [[5.035, 3.561, 0.0], [-5.035, 7.121, 0.0], [-1.111, -0.116, 38.955]], "species": ["B", "B", "B", "B", "B", "B", "B", "B", "B", "B", "B", "B", "V", "V", "V", "V", "V", "V", "B", "B", "B", "O", "O", "O", "O", "O", "O", "O", "O", "O", "O", "O", "O", "C", "C", "C", "C", "C", "C", "C", "C", "C", "C", "C", "C", "C", "C", "C", "C", "C", "C", "C", "C", "C", "C", "C", "C", "C", "C", "C", "C", "C", "C", "C", "C", "C", "C", "C", "C", "C", "C", "C", "C", "C", "C", "C", "C", "C", "C", "C", "C", "C", "C", "C", "C", "C", "C", "C", "C", "C", "C", "C", "C", "C", "C", "C", "C", "C", "C", "C", "C", "C", "C", "C", "C", "C", "C", "C", "C", "C", "C", "C", "C", "C", "C", "C", "C", "C", "C", "C", "C", "C", "C", "C", "C", "C", "C", "C", "C", "C", "C", "C", "C", "C", "C", "C", "C", "C", "C", "C", "C", "C", "C", "C", "C", "C", "C", "C", "C", "C", "C", "C", "C", "C", "C", "C", "C", "C", "C", "C", "C", "C", "C", "C", "C", "C", "C", "C", "C", "C", "C", "C", "C", "C", "C", "C", "C", "C", "C", "C", "C", "C", "C", "C", "C", "C", "C", "C", "C", "O", "O", "O", "O", "O", "O", "O", "O", "O", "O", "O", "O", "V", "V", "V", "V", "V", "V", "B", "B", "B", "B", "B", "B", "B", "B", "B", "B", "B", "B", "V", "V", "V", "V", "V", "V", "B", "B", "B", "B", "B", "B", "B", "B", "B", "B", "B", "B", "V", "V", "V", "V", "V", "V", "V", "V", "V", "V", "V", "V", "B", "B", "B", "B", "B", "B", "B", "B", "B", "B", "B", "B", "V", "V", "V", "V", "V", "V", "B", "B", "B", "B", "B", "B", "B", "B", "B", "B", "B", "B", "V", "V", "V", "V", "V", "V", "B", "B", "B", "B", "B", "B", "B", "B", "B", "B", "B", "B", "V", "V", "V", "V", "V", "V", "V", "V", "V", "V", "V", "V"], "cartesian_positions_angstrom": [[-2.083, 6.063, -11.638], [1.258, 1.295, -11.646], [-0.447, 3.652, -11.591], [0.41, 7.82, -11.519], [2.086, 5.435, -11.519], [3.774, 3.088, -11.526], [0.445, 2.446, -10.75], [-2.948, 7.275, -10.721], [2.908, 4.234, -10.629], [-1.264, 4.872, -10.576], [-0.402, 9.075, -10.547], [1.22, 6.575, -10.516], [-3.328, 5.318, -9.995], [-0.965, 6.96, -9.912], [0.782, 4.319, -9.879], [-1.452, 2.706, -9.719], [0.054, 0.567, -9.725], [2.435, 2.157, -9.645], [-1.495, 5.172, -8.917], [-0.167, 9.109, -8.763], [1.196, 6.252, -8.736], [0.07, 3.056, -8.461], [-2.314, 6.345, -8.448], [3.702, 4.941, -8.378], [1.406, 1.175, -8.258], [1.023, 8.526, -8.187], [-1.281, 8.429, -8.178], [2.361, 6.804, -8.131], [1.272, 4.938, -8.129], [2.53, 3.191, -8.123], [0.017, 6.688, -8.072], [-0.141, 10.316, -8.019], [-1.092, 4.604, -7.783], [0.021, 2.652, -7.058], [-1.246, 1.828, -7.029], [1.256, 1.772, -6.976], [-2.485, 6.16, -6.919], [2.498, 2.631, -6.898], [-3.796, 5.399, -6.886], [2.53, 6.229, -6.865], [-1.288, 8.907, -6.822], [1.273, 5.355, -6.813], [0.001, 6.212, -6.774], [-0.031, 9.788, -6.774], [-1.238, 5.356, -6.716], [0.013, 3.555, -5.71], [3.773, 4.448, -5.723], [-2.522, 7.131, -5.705], [-3.781, 8.004, -5.705], [2.513, 3.569, -5.68], [1.261, 8.002, -5.664], [1.256, 4.418, -5.655], [-1.264, 7.98, -5.655], [-2.503, 3.577, -5.643], [-0.012, 0.033, -5.634], [0.008, 7.138, -5.625], [-1.242, 4.43, -5.574], [0.009, 2.655, -4.439], [-1.251, 1.785, -4.438], [1.267, 1.784, -4.423], [1.262, 8.91, -4.405], [2.527, 2.67, -4.412], [-2.523, 6.231, -4.407], [2.524, 6.219, -4.402], [-1.265, 8.899, -4.403], [1.259, 5.343, -4.393], [-0.007, 9.795, -4.394], [-0.0, 6.225, -4.376], [-1.26, 5.336, -4.369], [-2.518, 7.121, -3.147], [1.259, 8.011, -3.147], [2.518, 3.561, -3.147], [-3.777, 8.011, -3.147], [0.0, 3.561, -3.147], [3.777, 4.451, -3.147], [0.0, 7.121, -3.147], [-1.259, 4.451, -3.147], [0.0, 0.0, -3.147], [-1.259, 8.011, -3.147], [-2.518, 3.561, -3.147], [1.259, 4.451, -3.147], [-1.259, 8.902, -1.888], [-2.518, 6.231, -1.888], [3.777, 5.341, -1.888], [2.518, 2.67, -1.888], [1.259, 5.341, -1.888], [0.0, 2.67, -1.888], [-3.777, 5.341, -1.888], [0.0, 6.231, -1.888], [1.259, 1.78, -1.888], [0.0, 9.792, -1.888], [-1.259, 5.341, -1.888], [2.518, 6.231, -1.888], [0.0, 0.0, -0.629], [-1.259, 8.011, -0.629], [0.0, 3.561, -0.629], [3.777, 4.451, -0.629], [-2.518, 3.561, -0.629], [1.259, 4.451, -0.629], [-2.518, 7.121, -0.629], [1.259, 8.011, -0.629], [2.518, 3.561, -0.629], [1.259, 0.89, -0.629], [0.0, 7.121, -0.629], [-1.259, 4.451, -0.629], [1.259, 1.78, 0.629], [0.0, 9.792, 0.629], [1.259, 5.341, 0.629], [0.0, 2.67, 0.629], [-1.259, 5.341, 0.629], [2.518, 6.231, 0.629], [-1.259, 8.902, 0.629], [-2.518, 6.231, 0.629], [-1.259, 1.78, 0.629], [2.518, 2.67, 0.629], [-3.777, 5.341, 0.629], [0.0, 6.231, 0.629], [2.518, 3.561, 1.888], [1.259, 0.89, 1.888], [-2.518, 3.561, 1.888], [1.259, 4.451, 1.888], [0.0, 7.121, 1.888], [-1.259, 4.451, 1.888], [0.0, 0.0, 1.888], [-1.259, 8.011, 1.888], [0.0, 3.561, 1.888], [3.777, 4.451, 1.888], [-2.518, 7.121, 1.888], [1.259, 8.011, 1.888], [-1.259, 1.78, 3.147], [2.518, 2.67, 3.147], [-1.259, 5.341, 3.147], [2.518, 6.231, 3.147], [-3.777, 5.341, 3.147], [0.0, 6.231, 3.147], [1.259, 1.78, 3.147], [0.0, 9.792, 3.147], [1.259, 5.341, 3.147], [0.0, 2.67, 3.147], [-1.259, 8.902, 3.147], [-2.518, 6.231, 3.147], [-1.252, 4.452, 4.393], [-2.513, 3.56, 4.398], [1.258, 8.011, 4.403], [-1.258, 8.015, 4.408], [-2.518, 7.128, 4.404], [-3.776, 8.013, 4.401], [-0.0, 7.122, 4.412], [0.004, 3.554, 4.416], [1.255, 4.451, 4.419], [3.771, 4.446, 4.398], [5.033, 3.568, 4.411], [2.511, 3.56, 4.42], [-1.258, 5.345, 5.63], [1.257, 8.904, 5.645], [-1.259, 8.901, 5.681], [-2.522, 6.236, 5.655], [1.26, 1.776, 5.663], [-1.249, 1.777, 5.651], [2.529, 6.229, 5.66], [1.272, 5.342, 5.678], [0.005, 6.223, 5.67], [0.01, 2.666, 5.683], [-0.002, 9.792, 5.67], [2.52, 2.665, 5.691], [-1.258, 4.442, 6.846], [1.242, 7.994, 6.869], [1.263, 0.888, 6.914], [-1.266, 7.993, 6.928], [-2.518, 3.581, 6.901], [3.792, 4.45, 6.904], [-2.525, 7.133, 6.928], [-0.012, 7.134, 6.944], [0.002, 0.019, 6.952], [1.275, 4.437, 6.945], [0.01, 3.585, 6.951], [2.541, 3.576, 6.977], [-1.263, 5.331, 8.027], [1.235, 8.879, 8.061], [-2.533, 6.154, 8.105], [1.275, 1.794, 8.125], [-1.238, 1.798, 8.114], [2.523, 6.21, 8.11], [1.257, 5.37, 8.152], [-0.007, 9.742, 8.166], [-0.033, 6.172, 8.168], [-1.248, 8.869, 8.173], [0.023, 2.654, 8.199], [2.543, 2.618, 8.238], [-1.235, 4.6, 9.128], [1.203, 8.18, 9.206], [3.762, 4.73, 9.274], [1.268, 1.112, 9.284], [-1.148, 8.25, 9.4], [2.549, 6.67, 9.397], [1.364, 4.81, 9.414], [-2.601, 6.499, 9.415], [0.047, 10.1, 9.544], [0.087, 2.99, 9.616], [-0.132, 6.398, 9.616], [2.526, 2.956, 9.626], [-0.146, 4.666, 10.555], [0.423, 8.708, 10.751], [-1.666, 6.979, 10.768], [1.317, 2.062, 10.816], [3.9, 3.825, 10.827], [2.189, 6.029, 10.915], [-2.37, 4.748, 11.677], [-4.065, 7.14, 11.745], [-0.792, 2.264, 11.761], [-1.527, 8.905, 11.796], [1.792, 4.114, 11.814], [0.216, 6.574, 11.841], [-3.187, 5.944, 12.483], [-1.529, 3.562, 12.487], [2.644, 2.943, 12.599], [0.116, 1.163, 12.601], [-0.64, 7.755, 12.629], [0.956, 5.307, 12.633], [-1.117, 5.637, 13.431], [-2.792, 8.001, 13.445], [1.426, 7.424, 13.458], [0.536, 3.236, 13.466], [-0.269, 9.793, 13.477], [3.063, 5.016, 13.496], [0.971, 5.326, 14.354], [-1.534, 3.554, 14.304], [-0.69, 7.713, 14.35], [-3.207, 5.932, 14.301], [2.651, 2.95, 14.343], [0.14, 1.177, 14.343], [0.142, 6.52, 15.28], [-2.372, 4.742, 15.252], [-1.537, 8.894, 15.282], [-4.049, 7.109, 15.266], [1.813, 4.138, 15.283], [-0.704, 2.368, 15.27], [-0.286, 4.44, 15.916], [2.241, 6.227, 15.916], [-1.957, 6.814, 15.913], [0.57, 8.6, 15.917], [1.395, 2.065, 15.92], [3.918, 3.848, 15.923], [0.141, 6.521, 17.581], [-2.376, 4.741, 17.577], [-1.537, 8.893, 17.582], [-4.054, 7.113, 17.579], [1.818, 4.147, 17.582], [-0.7, 2.367, 17.58], [-0.279, 4.443, 18.222], [2.239, 6.223, 18.223], [-1.956, 6.816, 18.222], [0.562, 8.597, 18.222], [1.4, 2.068, 18.224], [3.918, 3.849, 18.224], [-1.119, 5.629, 19.165], [1.4, 7.411, 19.165], [-2.796, 8.002, 19.165], [-0.278, 9.783, 19.165], [0.559, 3.256, 19.165], [3.078, 5.037, 19.165], [0.98, 5.334, 20.036], [-1.538, 3.553, 20.035], [-0.697, 7.706, 20.036], [-3.215, 5.926, 20.036], [2.659, 2.959, 20.034], [0.141, 1.178, 20.034], [-1.118, 5.63, 20.886], [1.4, 7.41, 20.886], [-2.795, 8.002, 20.885], [-0.278, 9.782, 20.885], [0.56, 3.257, 20.884], [3.077, 5.037, 20.884], [-0.28, 4.444, 21.756], [2.238, 6.224, 21.758], [-1.956, 6.816, 21.759], [0.561, 8.596, 21.759], [1.4, 2.069, 21.751], [3.917, 3.849, 21.752], [-2.377, 4.74, 22.608], [0.141, 6.52, 22.609], [-4.053, 7.111, 22.604], [-1.535, 8.892, 22.606], [-0.7, 2.368, 22.602], [1.818, 4.148, 22.604], [-0.28, 4.446, 23.477], [2.233, 6.224, 23.481], [-1.951, 6.817, 23.481], [0.56, 8.591, 23.482], [1.405, 2.071, 23.468], [3.914, 3.846, 23.468], [-1.116, 5.63, 24.426], [1.397, 7.408, 24.435], [-2.792, 8.004, 24.414], [-0.279, 9.781, 24.412], [0.561, 3.258, 24.406], [3.075, 5.035, 24.41], [-1.538, 3.552, 25.058], [0.978, 5.329, 25.072], [-3.216, 5.927, 25.059], [-0.696, 7.707, 25.087], [0.14, 1.181, 25.024], [2.658, 2.961, 25.053], [-1.107, 5.621, 26.75], [1.387, 7.403, 26.776], [-2.778, 8.037, 26.713], [-0.294, 9.794, 26.716], [0.573, 3.251, 26.702], [3.062, 5.024, 26.708]]}, "structure_relaxed_in_r2scan": {"lattice_angstrom": [[5.035, 3.561, 0.0], [-5.035, 7.121, 0.0], [-1.022, -0.086, 39.008]], "species": ["B", "B", "B", "B", "B", "B", "B", "B", "B", "B", "B", "B", "V", "V", "V", "V", "V", "V", "B", "B", "B", "O", "O", "O", "O", "O", "O", "O", "O", "O", "O", "O", "O", "C", "C", "C", "C", "C", "C", "C", "C", "C", "C", "C", "C", "C", "C", "C", "C", "C", "C", "C", "C", "C", "C", "C", "C", "C", "C", "C", "C", "C", "C", "C", "C", "C", "C", "C", "C", "C", "C", "C", "C", "C", "C", "C", "C", "C", "C", "C", "C", "C", "C", "C", "C", "C", "C", "C", "C", "C", "C", "C", "C", "C", "C", "C", "C", "C", "C", "C", "C", "C", "C", "C", "C", "C", "C", "C", "C", "C", "C", "C", "C", "C", "C", "C", "C", "C", "C", "C", "C", "C", "C", "C", "C", "C", "C", "C", "C", "C", "C", "C", "C", "C", "C", "C", "C", "C", "C", "C", "C", "C", "C", "C", "C", "C", "C", "C", "C", "C", "C", "C", "C", "C", "C", "C", "C", "C", "C", "C", "C", "C", "C", "C", "C", "C", "C", "C", "C", "C", "C", "C", "C", "C", "C", "C", "C", "C", "C", "C", "C", "C", "C", "C", "C", "C", "C", "C", "C", "O", "O", "O", "O", "O", "O", "O", "O", "O", "O", "O", "O", "V", "V", "V", "V", "V", "V", "B", "B", "B", "B", "B", "B", "B", "B", "B", "B", "B", "B", "V", "V", "V", "V", "V", "V", "B", "B", "B", "B", "B", "B", "B", "B", "B", "B", "B", "B", "V", "V", "V", "V", "V", "V", "V", "V", "V", "V", "V", "V", "B", "B", "B", "B", "B", "B", "B", "B", "B", "B", "B", "B", "V", "V", "V", "V", "V", "V", "B", "B", "B", "B", "B", "B", "B", "B", "B", "B", "B", "B", "V", "V", "V", "V", "V", "V", "B", "B", "B", "B", "B", "B", "B", "B", "B", "B", "B", "B", "V", "V", "V", "V", "V", "V", "V", "V", "V", "V", "V", "V"], "cartesian_positions_angstrom": [[-2.091, 6.012, -11.659], [1.26, 1.243, -11.68], [-0.451, 3.61, -11.611], [0.396, 7.778, -11.581], [2.076, 5.39, -11.558], [3.763, 3.045, -11.549], [0.444, 2.406, -10.779], [-2.952, 7.212, -10.742], [2.92, 4.202, -10.66], [-1.267, 4.814, -10.535], [-0.438, 9.038, -10.543], [1.233, 6.521, -10.53], [-3.372, 5.203, -10.056], [-0.909, 6.937, -10.02], [0.824, 4.224, -9.851], [-1.459, 2.634, -9.724], [0.078, 0.607, -9.69], [2.391, 2.081, -9.658], [-1.561, 5.259, -8.882], [-0.186, 9.002, -8.748], [1.204, 6.234, -8.758], [0.063, 3.029, -8.428], [-2.327, 6.372, -8.392], [3.704, 4.912, -8.322], [1.396, 1.135, -8.194], [1.047, 8.48, -8.18], [-1.281, 8.376, -8.094], [2.372, 6.762, -8.148], [1.258, 4.922, -8.131], [2.512, 3.146, -8.133], [0.014, 6.647, -8.099], [-0.143, 10.244, -8.068], [-1.125, 4.613, -7.797], [0.024, 2.656, -7.051], [-1.245, 1.815, -7.007], [1.255, 1.757, -6.958], [-2.489, 6.168, -6.912], [2.496, 2.633, -6.896], [-3.794, 5.382, -6.882], [2.527, 6.214, -6.867], [-1.282, 8.908, -6.805], [1.27, 5.346, -6.813], [0.003, 6.208, -6.79], [-0.026, 9.784, -6.791], [-1.245, 5.359, -6.714], [0.007, 3.558, -5.707], [3.775, 4.448, -5.715], [-2.527, 7.135, -5.7], [-3.786, 8.004, -5.69], [2.514, 3.562, -5.68], [1.266, 8.002, -5.666], [1.264, 4.416, -5.658], [-1.271, 7.992, -5.641], [-2.506, 3.57, -5.652], [-0.009, 0.027, -5.647], [0.007, 7.147, -5.636], [-1.248, 4.436, -5.581], [0.003, 2.658, -4.433], [-1.262, 1.782, -4.432], [1.261, 1.779, -4.422], [1.261, 8.907, -4.41], [2.519, 2.671, -4.409], [-2.52, 6.226, -4.412], [2.515, 6.226, -4.405], [-1.264, 8.901, -4.395], [1.259, 5.334, -4.401], [-0.004, 9.796, -4.397], [0.006, 6.231, -4.388], [-1.254, 5.338, -4.37], [-2.518, 7.121, -3.147], [1.259, 8.011, -3.147], [2.518, 3.561, -3.147], [-3.777, 8.011, -3.147], [0.0, 3.561, -3.147], [3.777, 4.451, -3.147], [0.0, 7.121, -3.147], [-1.259, 4.451, -3.147], [0.0, 0.0, -3.147], [-1.259, 8.011, -3.147], [-2.518, 3.561, -3.147], [1.259, 4.451, -3.147], [-1.259, 8.902, -1.888], [-2.518, 6.231, -1.888], [3.777, 5.341, -1.888], [2.518, 2.67, -1.888], [1.259, 5.341, -1.888], [0.0, 2.67, -1.888], [-3.777, 5.341, -1.888], [0.0, 6.231, -1.888], [1.259, 1.78, -1.888], [0.0, 9.792, -1.888], [-1.259, 5.341, -1.888], [2.518, 6.231, -1.888], [0.0, 0.0, -0.629], [-1.259, 8.011, -0.629], [0.0, 3.561, -0.629], [3.777, 4.451, -0.629], [-2.518, 3.561, -0.629], [1.259, 4.451, -0.629], [-2.518, 7.121, -0.629], [1.259, 8.011, -0.629], [2.518, 3.561, -0.629], [1.259, 0.89, -0.629], [0.0, 7.121, -0.629], [-1.259, 4.451, -0.629], [1.259, 1.78, 0.629], [0.0, 9.792, 0.629], [1.259, 5.341, 0.629], [0.0, 2.67, 0.629], [-1.259, 5.341, 0.629], [2.518, 6.231, 0.629], [-1.259, 8.902, 0.629], [-2.518, 6.231, 0.629], [-1.259, 1.78, 0.629], [2.518, 2.67, 0.629], [-3.777, 5.341, 0.629], [0.0, 6.231, 0.629], [2.518, 3.561, 1.888], [1.259, 0.89, 1.888], [-2.518, 3.561, 1.888], [1.259, 4.451, 1.888], [0.0, 7.121, 1.888], [-1.259, 4.451, 1.888], [0.0, 0.0, 1.888], [-1.259, 8.011, 1.888], [0.0, 3.561, 1.888], [3.777, 4.451, 1.888], [-2.518, 7.121, 1.888], [1.259, 8.011, 1.888], [-1.259, 1.78, 3.147], [2.518, 2.67, 3.147], [-1.259, 5.341, 3.147], [2.518, 6.231, 3.147], [-3.777, 5.341, 3.147], [0.0, 6.231, 3.147], [1.259, 1.78, 3.147], [0.0, 9.792, 3.147], [1.259, 5.341, 3.147], [0.0, 2.67, 3.147], [-1.259, 8.902, 3.147], [-2.518, 6.231, 3.147], [-1.257, 4.452, 4.388], [-2.517, 3.56, 4.397], [1.257, 8.015, 4.395], [-1.259, 8.017, 4.411], [-2.518, 7.126, 4.402], [-3.776, 8.014, 4.407], [0.001, 7.125, 4.406], [0.001, 3.559, 4.411], [1.257, 4.452, 4.412], [3.775, 4.453, 4.414], [5.031, 3.567, 4.41], [2.516, 3.563, 4.419], [-1.258, 5.339, 5.623], [1.251, 8.905, 5.643], [-1.262, 8.909, 5.677], [-2.523, 6.233, 5.652], [1.258, 1.782, 5.671], [-1.257, 1.781, 5.682], [2.519, 6.228, 5.654], [1.262, 5.339, 5.667], [-0.002, 6.225, 5.662], [0.005, 2.666, 5.686], [-0.005, 9.799, 5.67], [2.518, 2.673, 5.692], [-1.252, 4.435, 6.835], [1.241, 7.998, 6.868], [1.26, 0.888, 6.921], [-1.264, 7.993, 6.922], [-2.52, 3.582, 6.881], [3.779, 4.455, 6.962], [-2.522, 7.13, 6.923], [-0.012, 7.133, 6.93], [-0.009, 0.026, 6.947], [1.265, 4.44, 6.934], [0.012, 3.574, 6.954], [2.531, 3.576, 6.984], [-1.257, 5.322, 8.008], [1.228, 8.892, 8.058], [-2.524, 6.156, 8.104], [1.276, 1.799, 8.142], [-1.253, 1.829, 8.197], [2.51, 6.246, 8.097], [1.262, 5.378, 8.121], [-0.021, 9.761, 8.141], [-0.035, 6.187, 8.141], [-1.25, 8.859, 8.173], [0.033, 2.666, 8.237], [2.547, 2.629, 8.225], [-1.16, 4.574, 9.09], [1.165, 8.258, 9.225], [3.669, 4.932, 9.476], [1.298, 1.145, 9.314], [-1.165, 8.303, 9.417], [2.448, 6.785, 9.335], [1.367, 4.832, 9.372], [-2.568, 6.503, 9.389], [0.02, 10.186, 9.463], [0.136, 3.006, 9.655], [-0.112, 6.439, 9.545], [2.553, 3.005, 9.569], [-0.105, 4.772, 10.559], [0.417, 8.814, 10.739], [-1.597, 6.906, 10.772], [1.413, 2.071, 10.825], [3.925, 3.737, 10.864], [2.419, 5.898, 10.807], [-2.229, 4.766, 11.701], [-3.991, 7.125, 11.763], [-0.669, 2.251, 11.822], [-1.474, 8.879, 11.833], [1.862, 4.088, 11.824], [0.318, 6.564, 11.825], [-3.107, 5.921, 12.502], [-1.424, 3.552, 12.496], [2.706, 2.922, 12.631], [0.217, 1.142, 12.628], [-0.548, 7.738, 12.622], [1.086, 5.32, 12.616], [-1.021, 5.614, 13.452], [-2.715, 7.988, 13.474], [1.527, 7.415, 13.454], [0.628, 3.214, 13.498], [-0.188, 9.773, 13.506], [3.162, 5.002, 13.519], [1.07, 5.315, 14.349], [-1.447, 3.537, 14.306], [-0.596, 7.696, 14.351], [-3.122, 5.911, 14.303], [2.739, 2.935, 14.363], [0.229, 1.156, 14.361], [0.241, 6.508, 15.289], [-2.282, 4.727, 15.26], [-1.448, 8.873, 15.301], [-3.956, 7.09, 15.285], [1.903, 4.128, 15.302], [-0.617, 2.353, 15.285], [-0.196, 4.428, 15.922], [2.33, 6.212, 15.933], [-1.863, 6.796, 15.92], [0.659, 8.583, 15.93], [1.483, 2.048, 15.942], [4.008, 3.829, 15.942], [0.227, 6.502, 17.599], [-2.289, 4.724, 17.596], [-1.448, 8.877, 17.603], [-3.969, 7.093, 17.6], [1.908, 4.131, 17.602], [-0.611, 2.348, 17.598], [-0.192, 4.426, 18.242], [2.326, 6.207, 18.247], [-1.871, 6.8, 18.241], [0.648, 8.579, 18.244], [1.488, 2.052, 18.251], [4.004, 3.832, 18.246], [-1.033, 5.613, 19.185], [1.487, 7.394, 19.187], [-2.71, 7.985, 19.189], [-0.191, 9.766, 19.188], [0.646, 3.241, 19.188], [3.165, 5.02, 19.188], [1.064, 5.32, 20.054], [-1.452, 3.536, 20.05], [-0.612, 7.686, 20.055], [-3.127, 5.908, 20.047], [2.745, 2.944, 20.049], [0.225, 1.162, 20.044], [-1.033, 5.612, 20.911], [1.486, 7.393, 20.912], [-2.71, 7.985, 20.912], [-0.191, 9.767, 20.912], [0.647, 3.241, 20.911], [3.165, 5.021, 20.912], [-0.194, 4.427, 21.784], [2.325, 6.207, 21.785], [-1.872, 6.797, 21.785], [0.647, 8.581, 21.784], [1.487, 2.054, 21.778], [4.002, 3.831, 21.78], [-2.293, 4.718, 22.64], [0.227, 6.506, 22.642], [-3.967, 7.095, 22.646], [-1.45, 8.874, 22.642], [-0.616, 2.354, 22.634], [1.904, 4.131, 22.638], [-0.194, 4.431, 23.51], [2.319, 6.207, 23.512], [-1.867, 6.798, 23.513], [0.648, 8.575, 23.511], [1.488, 2.054, 23.499], [4.001, 3.83, 23.5], [-1.032, 5.613, 24.466], [1.483, 7.391, 24.468], [-2.708, 7.988, 24.445], [-0.193, 9.763, 24.444], [0.646, 3.241, 24.441], [3.161, 5.018, 24.446], [-1.453, 3.533, 25.083], [1.063, 5.313, 25.096], [-3.128, 5.909, 25.084], [-0.61, 7.691, 25.112], [0.228, 1.155, 25.052], [2.746, 2.944, 25.082], [-1.029, 5.597, 26.807], [1.479, 7.394, 26.814], [-2.7, 8.03, 26.75], [-0.221, 9.778, 26.757], [0.666, 3.241, 26.746], [3.143, 5.006, 26.753]]}}], "notes_on_the_results": {"notes": ["the search could add or remove atoms at the chemical potentials given, as if from a reservoir, and the interface energy includes what that gained; had the two crystals been their only source, with pure elements left over, the same cells would give 0.26 J/m², or less if those elements reacted in turn"]}, "run_times": ["structure search with the learned potential PET-MAD, 3 runs (240 to 309 atoms): 1,777 to 1,966 s each on 16 vCPUs (AMD EPYC).", "r²SCAN relaxation in our DFT code, 2 runs (240 to 309 atoms): 660 to 1,980 s each on 16 vCPUs (Intel Xeon).", "r²SCAN single point in our DFT code, 2 runs (240 to 309 atoms): 2,030 to 4,468 s each on 16 vCPUs (Intel Xeon)."]}